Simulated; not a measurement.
{"formula": "ScCoIr", "space_group": "Imma", "property": "magnetic ground state among collinear orders", "method": {"name": "r²SCAN", "program": "dft", "known_error": "On metals of V to Ni other than oxides and halides in our tests, it told rightly whether a magnet has a net moment or is an antiferromagnet in 82 of 96, made strong magnets' net moments 14% too large on average, and gave moments to 13 of 22 that have no magnetic order. Its competing phases and elements may have used any of our builds. Put on one zero, their energies agreed within 0.13 meV per atom in nine of ten, but about one magnetic run in fifty ended in another state."}, "notes": ["The moments are spins alone, and a site's is that within a sphere whose radius is about 0.4 of its atom's shortest bond.", "The values with spin–orbit coupling rest on a further run, with no atom moved and the spins started along c. All the others leave it out.", "Moments that are too large can reverse the polarisation's sign, as they do in iron.", "r²SCAN puts the magnetic metals Cr, Fe and Co too low in energy beside many of their compounds, so one that has been made can seem unstable, most of all where that element is among its competing phases.", "In our tests r²SCAN made most magnetic metals' net moments too large, a few by over half. A weak moment can be several times too large, and even a large one may not be real."], "caution": "Some of these results are doubtful; see the notes after them.", "values": {"magnetic_order": "ferromagnetic", "kind_of_order_is_decided_in_this_method": true, "net_moment_μB_per_formula_unit": 1.74, "magnetisation_T": 0.44, "site_moments_μB": {"Sc": -0.15, "Co": 1.81, "Ir": 0.29}, "spin_polarisation_at_fermi_level_percent": -32, "with_spin_orbit": {"sizes_of_spin_moments_μB": {"Sc": 0.15, "Co": 1.83, "Ir": 0.29}, "net_spin_moment_μB_per_formula_unit": 1.78}, "without_it_on_the_same_k_points": {"sizes_of_spin_moments_μB": {"Sc": 0.15, "Co": 1.83, "Ir": 0.29}, "net_spin_moment_μB_per_formula_unit": 1.77}, "list_of_orders": [{"order": "parallel spins", "energy_meV_per_magnetic_atom": 0}, {"order": "spins opposed in none of the Co–Co pairs at 2.41 Å, half at 4.43 Å and all at 6.99 Å", "energy_meV_per_magnetic_atom": 12.9}, {"order": "spins opposed in none of the Co–Co pairs at 2.41 Å, half at 4.43 Å and none at 6.99 Å", "energy_meV_per_magnetic_atom": 29}, {"order": "spins opposed in none of the Co–Co pairs at 2.41 Å, all at 4.43 Å and none at 6.99 Å", "energy_meV_per_magnetic_atom": 40}, {"order": "spins opposed in all of the Co–Co pairs at 2.41 Å, half at 4.43 Å and all at 6.99 Å", "energy_meV_per_magnetic_atom": 135}]}, "structure": {"cell": {"a": 4.819, "b": 5.419, "c": 6.997}, "sites": [["Sc", "4e", 0, 0.25, 0.6192], ["Co", "4c", 0.25, 0.25, 0.25], ["Ir", "4a", 0, 0, 0]], "relaxed_in": "r²SCAN", "starting_structure": "a calculated one from the Alexandria database"}, "ground_state": {"method": "r²SCAN", "program": "dft", "energy_above_hull_meV_per_atom": 95}, "notes_on_the_results": {"notes": ["By their coarse meshes of k-points, the list's energies can be several meV off.", "The polarisation is averaged over about 0.1 eV, and is negative since it favours the minority spin.", "This is the lowest state found from 11 collinear starts. The list's distances and energies, per Co, are from rougher runs with fewer k-points, on the structure relaxed from parallel spins. With the two compared states relaxed and with the full k-points, the best other state lies 9.8 meV per Co higher. The list leaves out further states, from +74 up."]}}